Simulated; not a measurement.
{"formula": "Fe4OF7", "space_group": "P2_1", "property": "effective masses", "method": {"name": "r²SCAN+U without spin–orbit coupling or phonons, as the bare bands' conductivity masses, averaged over each edge's carriers at 300 K", "program": "The DFT code and BoltzTraP2 26.3.1"}, "notes": ["A carrier's mass is the harmonic mean over directions.", "The distance to the next band is the least at one k-point, among the states within 0.1 eV of the edge.", "The moments are held in their order, which a real crystal may have lost at 300 K. Another order, even of nearly the same energy, can halve or double a heavy mass.", "Values are capped at 50 mₑ. A heavier mass is only rough, and the interpolation's noise can make it far too light.", "These masses can depend strongly on the U, and with the same U two codes differed by a quarter in one of our tests. Real carriers in such a crystal may hop as small polarons, which are left out.", "Coordinates of k are in the reciprocal axes of the conventional cell.", "The remaining notes are on the crystal's structure and ground state.", "In our tests on five chlorides and bromides, the gap in r²SCAN with a U was up to 1.5 eV too narrow. We have tested no fluoride, whose gap may be several eV too narrow.", "r²SCAN+U can choose the wrong magnetic order, or give one to a crystal that really has none."], "caution": "Some of these results are doubtful; see the notes after them.", "values": {"electron_mass_mₑ": "over 50", "electron_masses_by_direction_mₑ": {"along a": "over 50", "along b": "over 50", "along c": "over 50"}, "electron_density_of_states_mass_mₑ": 37, "effective_density_of_conduction_states_at_300_K_per_cm3": 5.6e+21, "conduction_bottom_at": "zone-boundary point k = (0, 0.5, 0)", "distance_to_the_next_conduction_band_of_its_spin_eV": 0.01, "hole_mass_mₑ": 31, "hole_masses_by_direction_mₑ": {"along a": 10, "along b": "over 50", "along c": "over 50"}, "hole_density_of_states_mass_mₑ": 23, "effective_density_of_valence_states_at_300_K_per_cm3": 2.7e+21, "valence_top_at": "zone-boundary point k = (0, 0.5, 0)", "distance_to_the_next_valence_band_of_its_spin_eV": 0.12}, "structure": {"cell": {"a": 6.472, "b": 4.698, "c": 9.425, "beta": 90.05}, "sites": [["Fe", "2a", 0.1042, 0, 0.1363], ["Fe", "2a", 0.1247, 0.9622, 0.6343], ["Fe", "2a", 0.3707, 0.5036, 0.871], ["Fe", "2a", 0.3721, 0.4808, 0.3786], ["O", "2a", 0.1123, 0.6763, 0.781], ["F", "2a", 0.1107, 0.2644, 0.9704], ["F", "2a", 0.1282, 0.2691, 0.4821], ["F", "2a", 0.1318, 0.6882, 0.2728], ["F", "2a", 0.3555, 0.1894, 0.2187], ["F", "2a", 0.3597, 0.7993, 0.0303], ["F", "2a", 0.3789, 0.7746, 0.5284], ["F", "2a", 0.385, 0.1818, 0.7311]], "relaxed_in": "r²SCAN+U (U = 2.5 eV on Fe)", "starting_structure": "a calculated one from the Alexandria database"}, "ground_state": {"method": "r²SCAN+U", "program": "dft", "energy_above_hull_meV_per_atom": 38, "magnetic_order": "antiferromagnetic"}, "notes_on_the_results": {"notes": ["Electrons, whose edge lies at the zone-boundary point k = (0, 0.5, 0): 200 mₑ along a, 220 along b and 17000 along c, with a harmonic mean of 310. Their density-of-states mass, with all bands and valleys, is 36.8 mₑ. At the edge's own wavevector, the next band of its spin lies 0.03 eV higher. Among the states within 0.1 eV of the edge, that vertical distance falls to about 0.01 eV.", "Holes, whose edge lies at the zone-boundary point k = (0, 0.5, 0): 10.4 mₑ along a, 730 along b and over 100000 along c, with a harmonic mean of 30.7. Their density-of-states mass, with all bands and valleys, is 22.5 mₑ. At the edge's own wavevector, the next band of its spin lies 0.33 eV lower. Among the states within 0.1 eV of the edge, that vertical distance falls to about 0.12 eV.", "The remaining notes are on the crystal's structure and ground state.", "Another structure of this formula, one from the Materials Project in space group Cm, lies 7 meV per atom below the crystal."], "on_the_method": {"known_error": "We have no test on magnets or on bands as narrow as its electrons' and holes', whose masses depend strongly on the functional and the U, and whose real carriers often hop as small polarons."}}, "run_times": {"this_property": ["r²SCAN+U single point with band energies, 4 runs (24 atoms, 140 k-points, spin-polarised): from 79 s (bands at 28 k-points) to 4.8 min (bands at 320 k-points) on 16 vCPUs (Intel Xeon), summing to 12 min.", "BoltzTraP2, band interpolation and Boltzmann transport (24 atoms, 12 bands, 99 irreducible k-points): 7 s on 4 vCPUs (AMD EPYC).", "Together these used 3.3 vCPU-hours."]}}